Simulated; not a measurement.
{"series": "CH2C(C)OH*, on the clean faces of conductors", "what_changes": "the face", "about": "These values are gathered from the members' own records, and the series may have further members that aren't given here. A pair of members is compared in the methods that have both. The methods disagree on it if two put it in opposite orders, each by more than any stated margin, and it's otherwise too close to tell if one is within that margin. Signs are counted likewise. A percentage is null where the mean size is within the margin. Agreement between methods doesn't show that they're right.", "quantities": [{"quantity": "the energy of 3 CH4(g) + H2O(g) → CH2C(C)OH* + 5.5 H2(g), in eV", "methods_and_checks": ["Plane-wave PAW DFT. rev-vdW-DF2 made the structures and vibrations, from starts that learned potentials proposed, and r²SCAN+rVV10, optB88-vdW and RPBE are single points on those structures. optB88-vdW is close kin to rev-vdW-DF2, so their agreement shows little, and RPBE has no dispersion, so it binds large fragments too weakly. A star marks what is adsorbed. Each fragment is alone in its cell on a clean face, where a film that grows is crowded and rough. Energies are electronic, with no zero-point energy unless they say so. Against 9 binding energies of H, O and small molecules on Ru, Rh and Ir, derived from measurements, the mean absolute error was 0.33 eV (29% of the mean size) in rev-vdW-DF2, 0.49 (43%) in r²SCAN+rVV10, 0.33 (29%) in optB88-vdW and 0.29 (25%) in RPBE. In rev-vdW-DF2, all of them were too strong. RPBE's error is mostly that of NH₃ and two alkanes, which it binds too weakly or not at all. In rev-vdW-DF2, 7 differences between them of over 0.2 eV (0.61 on average) were 25% off, and 100% had the right sign. So rev-vdW-DF2 missed our pass mark (0.2 eV and 25%, with differences under 50% off and 85% right in sign). Trends between faces are barely tested. No measured case had a halogen, a precursor or a large ligand, or was on Mo or a compound."], "members": [{"member": "Cu(111)", "rev-vdW-DF2": 5.13, "r²SCAN+rVV10": 5.47, "optB88-vdW": 5.07, "RPBE": 6.13}, {"member": "Ir(100)", "rev-vdW-DF2": 2.62, "r²SCAN+rVV10": 2.82, "optB88-vdW": 2.7, "RPBE": 3.95}, {"member": "Ir(211)", "rev-vdW-DF2": 2.48, "r²SCAN+rVV10": 2.58, "optB88-vdW": 2.65, "RPBE": 3.98}, {"member": "Rh(211)", "rev-vdW-DF2": 2.57, "r²SCAN+rVV10": 2.79, "optB88-vdW": 2.63, "RPBE": 4.06}], "agreement": {"margin": 0.05, "all methods but RPBE": {"on_each_member's_sign": {"agree": 4, "disagree": 0}, "on_each_pair's_order": {"agree": 3, "disagree": 0, "too_close_to_tell": 3}}, "all methods": {"on_each_member's_sign": {"agree": 4, "disagree": 0}, "on_each_pair's_order": {"agree": 3, "disagree": 1, "too_close_to_tell": 2}}, "r²SCAN+rVV10 against rev-vdW-DF2": {"on_each_member's_sign": {"agree": 4, "disagree": 0}, "on_each_pair's_order": {"agree": 5, "disagree": 0, "too_close_to_tell": 1}, "mean_difference": 0.215, "mean_absolute_difference_as_percent_of_the_mean_size": 6.7, "mean_absolute_difference_in_changes_between_members_as_percent_of_their_mean_size": 9.2}, "optB88-vdW against rev-vdW-DF2": {"on_each_member's_sign": {"agree": 4, "disagree": 0}, "on_each_pair's_order": {"agree": 3, "disagree": 0, "too_close_to_tell": 3}, "mean_difference": 0.0625, "mean_absolute_difference_as_percent_of_the_mean_size": 2.9, "mean_absolute_difference_in_changes_between_members_as_percent_of_their_mean_size": 8.9}, "RPBE against rev-vdW-DF2": {"on_each_member's_sign": {"agree": 4, "disagree": 0}, "on_each_pair's_order": {"agree": 4, "disagree": 0, "too_close_to_tell": 2}, "mean_difference": 1.33, "mean_absolute_difference_as_percent_of_the_mean_size": 41.6, "mean_absolute_difference_in_changes_between_members_as_percent_of_their_mean_size": 20.7}}}]}